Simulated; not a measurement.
{"formula": "Ca2CuAuAs2", "space_group": "P-6m2", "property": "Bader charges", "method": {"name": "r²SCAN, with Bader's analysis of the density", "program": "our DFT code", "known_error": "In our tests on over 100 crystals, our DFT code's and VASP's mean charges of an element differed by 0.01 e in the median, and by about 0.3 e at most, in perchlorates, where our DFT code's match a calculation with all the electrons."}, "notes": ["Sites are numbered by element in the order of the structure's list, and are given only where an element's atoms differ by 0.05 e or more.", "A Bader charge is not an oxidation state: in a salt it's usually smaller, and in an alloy it also counts how the atoms share the space.", "Our own script averages the atoms' charges, and gives any maximum of the density on a bond between two like atoms of a non-metal or metalloid to those atoms.", "Electrons between the atoms, as in an electride, count as an atom's unless the density has a maximum there.", "The values leave out spin–orbit coupling."], "values": {"mean_charges_e": {"Ca": 1.46, "Cu": -0.12, "Au": -0.76, "As": -1.02}, "charges_of_unlike_sites_e": {"As1": -0.72, "As2": -1.32}, "mean_basin_volumes_Å3": {"Ca": 13.8, "Cu": 18.4, "Au": 25.9, "As": 27.8}}, "structure": {"cell": {"a": 4.307, "c": 7.938}, "sites": [["Ca", "2g", 0, 0, 0.247], ["Cu", "1c", "1/3", "2/3", 0], ["Au", "1f", "2/3", "1/3", 0.5], ["As", "1d", "1/3", "2/3", 0.5], ["As", "1e", "2/3", "1/3", 0]], "relaxed_in": "r²SCAN", "starting_structure": "a calculated one from the Open Quantum Materials Database"}, "ground_state": {"method": "r²SCAN", "program": "our DFT code", "energy_above_hull_meV_per_atom": 27, "magnetic_order": "none"}, "run_times": {"this_property": ["Our DFT code, r²SCAN single point with Bader charges (6 atoms, 1,008 k-points): 33 s on 4 vCPUs (Intel Xeon)."]}}